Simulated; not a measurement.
{"formula": "TaRh3", "space_group": "R-3m", "property": "electric field gradients and quadrupole couplings", "method": {"name": "r²SCAN", "program": "dft", "known_error": "In our tests on 74 crystals, 83 quadrupole couplings of various elements lay typically 10% from the measured ones, and within 25% four times in five, though small ones can be far off."}, "notes": ["The gradients are for atoms at rest. Vzz is the tensor's principal value of largest size. A coupling is the size of eQVzz/h, for the isotope's tabulated quadrupole moment Q (Stone, IAEA, INDC(NDS)-0833, 2021). A site's number counts its element's sites in the structure's order.", "Spin–orbit coupling is left out, which can move the gradients at and beside Ta. In our tests it moved some heavy elements' by next to nothing, and Bi's in Bi₂Se₃ by over half."], "caution": "Some of these results are doubtful; see the notes after them.", "values": {"sites": {"Ta1": {"Vzz_1e21_V_per_m2": -4.17, "asymmetry": 0.0, "Vzz_axis": "along c", "isotope": "181Ta", "quadrupole_coupling_size_MHz": 320, "highest_NQR_line_MHz": 68.5}, "Ta2": {"Vzz_1e21_V_per_m2": -3.23, "asymmetry": 0.0, "Vzz_axis": "along c", "isotope": "181Ta", "quadrupole_coupling_size_MHz": 248, "highest_NQR_line_MHz": 53.1}, "Rh1": {"Vzz_1e21_V_per_m2": -4.43, "asymmetry": 0.43}, "Rh2": {"Vzz_1e21_V_per_m2": -3.59, "asymmetry": 0.87}}}, "structure": {"cell": {"a": 5.483, "c": 19.947}, "sites": [["Ta", "3a", 0, 0, 0], ["Ta", "6c", 0, 0, 0.219], ["Rh", "9e", 0.5, 0, 0], ["Rh", "18h", 0.1638, 0.8362, 0.556]], "relaxed_in": "r²SCAN", "starting_structure": "a calculated one from the Alexandria database"}, "ground_state": {"method": "r²SCAN", "program": "dft", "energy_above_hull_meV_per_atom": 16, "magnetic_order": "none"}, "notes_on_the_results": {"notes": ["At Ta1, a coarser mesh of k-points changes the gradient by 7%.", "By Löwdin's projections, Ta1's d orbitals hold 3.85 electrons, and dxy + dx²−y² − (dxz + dyz)/2 − dz² is −0.01, with z along the axis of Vzz; Ta2's d orbitals hold 3.86 electrons, and dxy + dx²−y² − (dxz + dyz)/2 − dz² is −0.04, with z along the axis of Vzz. These counts move charge from anions to cations, so they compare only between sites with like neighbours, and to about 0.03 electron. A positive imbalance makes Vzz more positive, but uneven p orbitals, which aren't counted, often outweigh it.", "At Rh1 and Rh2, a coarser mesh of k-points may change the gradient by up to a quarter, or by 0.04 × 10²¹ V/m² where it is small.", "Where the asymmetry is near 1, Vzz's sign and axis say little.", "The remaining notes are on the crystal's structure and ground state.", "The crystal lies 16 meV per atom above another structure of this formula, a measured one (COD 1537859) in space group Pm-3m."]}, "run_times": {"this_property": ["r²SCAN single point with electric field gradients (12 atoms, 1,372 k-points): 16 s on 16 vCPUs (Intel Xeon).", "r²SCAN single point with electric field gradients (12 atoms, 675 k-points): 38 s on 4 vCPUs (Intel Xeon).", "r²SCAN single point (12 atoms, 675 k-points): 55 s on 4 vCPUs (Intel Xeon).", "Together these used 10 vCPU-minutes."]}}